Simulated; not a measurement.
{"film": "Ni2Si", "face": "δ-Ni₂Si(100)", "precursor": "Ni(CO)4", "co_reactants": ["SiH4"], "about": "A calculated cycle of thermal atomic layer deposition (ALD), in growth on one face of the film itself, so it says nothing of nucleation on another material. Its values are calculated, and use a measurement only where they say so. The precursor and the process may never have been tried, and volatility wasn't calculated. * marks an adsorbed species, (g) a gas and (s) a solid. Formulas show which atoms are joined, and no multiple bonds.", "caveat": "In rev-vdW-DF2's tests of this slab with Cl, CO and an adatom, a finer k-mesh than the energies' moved an energy of adsorption by up to 0.007 eV (0.5%), a wider cell (where the site was the same) by 0.009 eV (0.7%), and more held layers by 0.07 eV (5.0%), where the percentages are of those energies' mean size. The film is taken to be this form of the crystal, though it may grow in another, or be amorphous.", "series": ["Thermal ALD on δ-Ni₂Si(100) with SiH4, in which the metal's precursor changes", "Thermal ALD on δ-Ni₂Si(100) from Ni(CO)4, in which the co-reactant changes", "Thermal ALD from Ni(CO)4 and SiH4, in which the film or its face changes"], "conditions": "Ni(CO)4 at 10 Pa for 2 s, then SiH4 at 100 Pa for 10 s, each followed by 5 s in vacuum.", "method": {"slab": "The slab was cut from the crystal at rev-vdW-DF2's lattice (a = 5.016, b = 3.715, c = 7.040 Å), and is 6.9 Å thick, with its lowest 44% of atoms held and Ni outermost. In rev-vdW-DF2 it had the lowest surface energy, by only 1 to 3%, of 57 endings of 9 low-index faces that aren't polar, each in its smallest cell, at chemical potentials midway between those of the film's equilibria with its two neighbouring solids.", "dft": "Plane-wave PAW DFT in our DFT code. Each adsorbed fragment and each step was calculated alone on a slab about 11 to 14 Å wide. Learned potentials proposed poses and paths, and rev-vdW-DF2 gave the structures and the adsorbates' harmonic vibrations. r²SCAN+rVV10, optB88-vdW and RPBE are single points on those. optB88-vdW is close kin to rev-vdW-DF2, so their agreement shows little. RPBE has no dispersion, and can leave a molecule unbound on those structures, which acts as a false barrier to its landing, so its kinetics means little for bulky precursors.", "network": "The steps were listed by rule: the loss of each ligand, the scissions of small fragments, chosen transfers of H and of ligands, and the ways to volatile products. A step outside that list may be faster. A metal complex or silane that any of our cycles doses is taken only in the pose in which it lands, even where a step makes it on the face. Some have a form that is lower by 0.2 to about 2 eV, so such a step can be far too slow. No step here joins C* to C2*, which can matter. ", "rates": "Harmonic transition-state theory, on the adsorbates' own modes less a saddle's lowest, with those under 50 cm⁻¹ raised to that, and ideal gases with their full entropy. There's no tunnelling, and equivalent paths count once. Diffusion and a molecule's landing in its adsorbed state are assumed to have no barrier. An atom joins or leaves a solid, with no barrier, as a bare adatom. On a flat face a lone one usually lies well above the solid, so the last ligand may leave more easily at a real step or island. A metal atom can also do so with one of the face's O, as at a kink, and in a further run with one halogen. Either can give etching, which may or may not be real. Where DFT's layers of a compound film's own elements, or of Al or Zn, gather into islands, atoms also pass straight between those and the solids, which can speed etching as well as growth, though a step's values are a lone adatom's. Other atoms first have to leave theirs.", "simulation": "Our own mean-field rate equations, with 15 sites a nm² and nothing fitted to measurements, ran from the clean face for up to 100 cycles. Residues can go on building up for thousands, so even a growth that isn't marked as still changing may later fall, or stop. By-products never return, one with a metal, Si or B but no C or H leaves no faster than its vapour pressure in that functional allows (where it isn't also a reactant, and the calculated solids and 100 Pa of O2 can make it up; RPBE's is often many powers of ten above the others', and can give false etching), and the face keeps its structure. In a cycle, residues stay on top and block the face, and a solid that their chemical potentials favour is only noted. The precursor was also run by itself, on the steps that all its cycles on this face share, and once more with its metal's carbides, nitrides, oxides and phosphides free to grow and one atomic layer of the film within reach. Any carbon of its own can also become graphite, with no barrier, in a third such run, and in no other. In those three its own O, and its N except on a nitride, are crowded as its other fragments are. No other solid has a surface of its own, so the model can miss the growth of an oxide that ends a real window. The cycles ended sooner only where they repeated exactly, or were very slow to integrate. Any others are marked as still changing if their deposit varied by over 5% plus 0.005 atoms a nm² in the last 30, unless they swing. A swing's mean can depend on the time steps. The metal and each calculated compound of the film's two elements can grow, with no barrier to nucleation or to mixing, though a bare metal atom reaches a compound only through its pure solid, and one atomic layer of the earlier film can react in each cycle, or in the whole of a reactant's run by itself. Many windows rest on that depth. Si or B that nothing takes up stays adsorbed, so its dose limits itself by assumption. Bare foreign adatoms that are under 1e-20 a site name no solid, unless the face also holds islands of them, or bare carbon chains.", "crowding": "A fragment's binding weakens as in DFT's layers of it, or of one with the same two or more atoms other than H, and steeply beyond the densest, which a small cell can make too sharp for a large ligand. Any other, and NH3, is raised by the layer's spreading pressure times its van der Waals footprint, and if it's volatile by at most its binding. Any attraction in DFT's layers is left out, unless single atoms gather into islands. A gas with a calculated vapour pressure counts as volatile above 1e-4 Pa, a sharp switch that can itself start or stop the growth. Only this cycle's own layers lend their curves, so another cycle on this face may crowd the same fragment differently. A molecule that may lie on top of the layer takes almost no room, so one that evaporates slowly can pile up past a layer. A metal complex's saddle is raised as its reactants are, and any other by the mean of its two sides. There are no hydrogen bonds between unlike species, so NH3 and H2O are hindered too much. In 5678 of our rev-vdW-DF2 calculations of a fragment or a saddle in a layer of another, made after this rule was chosen, the mean rise was 0.52 eV, and 0.80 eV by this rule, whose mean error was 0.50 eV (77% of the rises' mean size). 40% of those layers were of O, CO, Cl or F, and 75% on pure metals. A full layer can jam, since a step's products need their whole size in it, which can give a false lack of growth. Growth can be very sensitive to those sizes: making one residue 7% smaller cut one cycle's a hundredfold, and giving fragments that differ only in H their own sizes, in place of one, moved some onsets by over 200 K, in several functionals alike. The model also assumes that H crowds only H, that bare metal atoms crowd only each other, that a co-reactant's own O, N, halogen, Si, B, Al or Zn species crowd only each other (but for O beside a halide or oxide precursor), and that all the rest crowd each other. In DFT's layers those groups do crowd each other. The assumption stands in for a real layer's defects and for reactions on top of it, so the groups' amounts can add up to more than a real face holds. One further run has a single group."}, "checks_against_measurements": ["This model missed our pass mark against published processes (70% of each outcome right, and temperatures within 50 K, better than guessing their median and 75% in order). So did an earlier version, whose cases guided its changes. It ran at its own doses, on flat faces, and is fitted to no case, but wasn't built blind to any. Growth counted, self-limited or not, at any temperature that the paper tried, unless one foreign solid stayed favoured. The figures are rev-vdW-DF2's. Its new cases are too few for a pass. Of 6 processes that grew the metal, it grew it in 3, but all of those are just old cases with one more dose. In 6 that grew an oxide or a nitride, it grew no metal, but nothing else either. For 7 precursors, its temperatures of decomposition were a mean 219 K from the published ones (42% of the absolute temperature; +162 K with its sign), or 120 K (23%; +40 K) if their carbon can become graphite, against 85 K for guessing their median. Many of the published ones are only upper bounds, and one is disputed. On the old cases, which are no test of the changes, it grew the metal in 19 of the 24 that did (RPBE in 4, and rev-vdW-DF2 in 2 if every adsorbate crowds every other), and wrongly in 3 of the 11 that didn't. It was off by 78 K (16%; +58 K) in 18 lowest reported temperatures of growth, against 47 K for guessing, and by 267 K (50%; +255 K) in 8 of decomposition, or 126 K (24%; +37 K) with graphite, against 86 K. Temperatures outside 50 to 650 °C count as those ends, and without graphite 9 of the 15 precursors didn't decompose below 650 °C. Most of the processes that grew the metal burn the ligands of Ru, Rh or Ir, and none confirms the model's growth from a chloride, or of a silicide or an aluminide.", "Against the tabulated enthalpies of 26 whole reactions of 12 precursors (halides, carbonyls and RuO₄), for each molecule of precursor, the mean absolute error was 1.57 eV (47% of the mean size) in rev-vdW-DF2, 1.59 (47%) in r²SCAN+rVV10, 1.94 (57%) in optB88-vdW and 1.76 (52%) in RPBE. Every one was too far uphill in every method, so the methods' spread doesn't show this error. VASP repeated three of them in all but RPBE, and was a further 0.05 to 0.36 eV uphill (2% to 13% of the error). In rev-vdW-DF2, 93 differences between them of over 0.3 eV (5.1 on average) were 15% off, and 95% had the right sign. So rev-vdW-DF2 missed our pass mark (0.5 eV and 15%). For 3 that burn two precursors' ligands, the mean absolute error was 5.53 eV (8.9% of the mean size) in rev-vdW-DF2, 4.46 (7.1%) in r²SCAN+rVV10, 5.67 (9.1%) in optB88-vdW and 4.88 (7.8%) in RPBE. So rev-vdW-DF2 missed our pass mark (the same).", "Against 15 barriers of small molecules on Ru, Rh, Ir and NiAl, derived from measurements (three are those of functionals that match molecular beams, one of them RPBE), the mean absolute error was 0.41 eV (46% of the mean size) in rev-vdW-DF2, 0.50 (55%) in r²SCAN+rVV10, 0.35 (39%) in optB88-vdW and 0.16 (18%) in RPBE. On average rev-vdW-DF2 put the 7 from the gas 0.56 eV (77%) too low, the 5 splittings on the surface 0.29 eV (31%) too low and the 3 recombinations 0.28 eV (22%) too high. In rev-vdW-DF2, 29 differences between them of over 0.2 eV (0.87 on average) were 58% off, and 86% had the right sign. So rev-vdW-DF2 missed our pass mark (0.2 eV and 25%, with differences under 50% off and 85% right in sign). RPBE met it. Trends between faces are barely tested. No measured case had a halogen, a precursor or a large ligand, or was on Mo or a silicide.", "Against 9 binding energies of H, O and small molecules on Ru, Rh and Ir, derived from measurements, the mean absolute error was 0.33 eV (29% of the mean size) in rev-vdW-DF2, 0.49 (43%) in r²SCAN+rVV10, 0.33 (29%) in optB88-vdW and 0.29 (25%) in RPBE. In rev-vdW-DF2, all of them were too strong. RPBE's error is mostly that of NH₃ and two alkanes, which it binds too weakly or not at all. In rev-vdW-DF2, 7 differences between them of over 0.2 eV (0.61 on average) were 25% off, and 100% had the right sign. So rev-vdW-DF2 missed our pass mark (0.2 eV and 25%, with differences under 50% off and 85% right in sign). Trends between faces are barely tested. No measured case had a halogen, a precursor or a large ligand, or was on Mo or a compound."], "this_network": {"fragments": 41, "steps": {"with a saddle": 59, "with no saddle on their lowest proposed path": 1}, "layers": 14}, "how_steps_are_given": "Each functional's list is the reaction energy and the barrier (electronic, in eV), and log10 of the rate constant per second at 200, 300 and 400 °C. All are for the bare face, and count from reactants that lie apart, so crowding changes them. A rate is the constant times each reactant's coverage, and a landing's is for one site at its dose's pressure. The bonds and the prefactor are rev-vdW-DF2's, and the prefactor goes with the electronic barrier at 300 °C. The lists of fastest steps rank only scissions, chosen transfers and desorption, and not additions or most other reverse steps, which may be faster.", "cycle": {"simulation": "rev-vdW-DF2's at 50 °C", "outcome": "unlimited growth, off the film's composition", "its last cycle's balance for each Ni atom, to two figures, without traces but with side reactions, which an endless supply of gas can make huge": "Ni(CO)4(g) + 2 SiH4(g) → NiSi2(s) + 4 CO(g) + 4 H2(g)", "route": "One closed route along that cycle's net flows, for one unit of NiSi2. Others run beside it, so its net reaction needn't be the balance.", "net": {"reaction": "Ni(CO)4(g) + 2 SiH4(g) → NiSi2(s) + 4 CO(g) + 4 H2(g)", "electronic energy, and free energy at 200, 300 and 400 °C with each gas at 1 bar, in eV": {"rev-vdW-DF2": [1.41, -1.78, -2.38, -2.99], "r²SCAN+rVV10": [1.53, -1.66, -2.26, -2.87], "optB88-vdW": [1.64, -1.55, -2.15, -2.76], "RPBE": [1.7, -1.5, -2.1, -2.7]}, "agreement": "The functionals agree on the sign at 300 °C, where they differ by up to 0.28 eV, or 13% of its mean size.", "by_other_methods": {"about": "Enthalpy at 298 K, partly from measurement. The gases and the solid's free atoms are in each method, in Gaussians, with rev-vdW-DF2's vibrations. The atoms condense by their elements' measured enthalpies of sublimation (CRC Handbook, 2000), and a compound forms from its elements in rev-vdW-DF2. It has no spin–orbit coupling, whose lowering of a heavy atom would put deposition further downhill. No rate or simulation uses it. Against the tabulated enthalpies of 12 reductions of gaseous halides and oxides by H₂, the mean absolute error was 0.46 eV (20% of the mean size) in ωB97M-V, 0.55 (23%) in ωB97M(2) and 0.35 (15%) in CCSD(T). So ωB97M-V missed our pass mark (0.5 eV and 15%). On the 26 reactions by which the slabs' methods were checked, the mean absolute error was 0.72 eV (21% of the mean size) in ωB97M-V, 0.85 (25%) in ωB97M(2) and 0.32 (9.4%) in CCSD(T). On the 3 that burn ligands, the mean absolute error was 1.68 eV (2.7% of the mean size) in ωB97M-V, 1.68 (2.7%) in ωB97M(2) and 0.32 (2.1%) in CCSD(T) (on the 1 that gave a value). No scored case had Rh or Ir. The double hybrid ωB97M(2) can break down on Ni and Co complexes: it gives 4.0 eV for Ni(CO)4 → Ni + 4 CO, over twice CCSD(T)'s 1.9. No scored case had Co.", "enthalpy_at_25_°C_eV": {"CCSD(T)": 0.23, "ωB97M-V": -0.6, "ωB97M(2)": 2.59}}}, "doses": [{"dose": "Ni(CO)4", "sum": "Ni(CO)4(g) → Ni(s) + 4 CO(g)", "steps": [{"step": "Ni(CO)4(g) → Ni(CO)4*", "rev-vdW-DF2": [-2.02, 0.0, 3.8, 3.7, 3.7], "r²SCAN+rVV10": [-2.21, 0.0, 3.8, 3.7, 3.7], "optB88-vdW": [-2.09, 0.0, 3.8, 3.7, 3.7], "RPBE": [-0.99, 0.0, 3.8, 3.7, 3.7]}, {"step": "Ni(CO)4* → Ni(CO)3* + CO*, with no saddle by assumption", "note": "Many starts of Ni(CO)4* fell apart as they relaxed on the learned potential PET-MAD, so the simulation lets it split and rejoin with no saddle, beside any path that has one. DFT didn't test that.", "reaction_energy_eV": {"rev-vdW-DF2": -1.9, "r²SCAN+rVV10": -2.14, "optB88-vdW": -1.71, "RPBE": -1.65}}, {"step": "Ni(CO)3* → Ni(CO)2* + CO*", "rev-vdW-DF2": [-0.22, 0.37, 9.1, 9.8, 10.3], "r²SCAN+rVV10": [-0.23, 0.46, 8.2, 9.1, 9.7], "optB88-vdW": [-0.18, 0.33, 9.6, 10.2, 10.7], "RPBE": [-0.34, 0.28, 10.2, 10.7, 11.1], "bonds_at_the_saddle": "Ni–C 3.56 Å", "log10_prefactor": 13.1}, {"step": "Ni(CO)2* → Ni(CO)* + CO*", "rev-vdW-DF2": [-0.34, 0.15, 11.5, 11.8, 12.0], "r²SCAN+rVV10": [-0.34, 0.14, 11.5, 11.8, 12.0], "optB88-vdW": [-0.42, 0.08, 12.2, 12.4, 12.5], "RPBE": [-0.48, 0.09, 12.1, 12.3, 12.4], "bonds_at_the_saddle": "Ni–C 2.24 Å", "log10_prefactor": 13.1}, {"step": "Ni(CO)* → Ni* + CO*", "rev-vdW-DF2": [0.04, 0.47, 7.5, 8.4, 9.0], "r²SCAN+rVV10": [0.05, 0.45, 7.8, 8.7, 9.2], "optB88-vdW": [0.04, 0.52, 7.0, 8.0, 8.7], "RPBE": [0.02, 0.52, 7.1, 8.1, 8.7], "bonds_at_the_saddle": "Ni–C 2.55 Å", "log10_prefactor": 12.6}, {"step": "CO* → CO(g)", "times": "4", "rev-vdW-DF2": [1.84, 1.84, -3.3, 0.0, 2.2], "r²SCAN+rVV10": [2.01, 2.01, -5.1, -1.6, 0.9], "optB88-vdW": [1.78, 1.78, -2.7, 0.4, 2.6], "RPBE": [1.5, 1.5, 0.3, 2.9, 4.7], "log10_prefactor": 16.1}, {"step": "Ni* → Ni(s)", "reaction_energy_eV": {"rev-vdW-DF2": -0.06, "r²SCAN+rVV10": -0.2, "optB88-vdW": -0.02, "RPBE": 0.08}}]}, {"dose": "SiH4", "sum": "Ni(s) + 2 SiH4(g) → NiSi2(s) + 4 H2(g)", "steps": [{"step": "SiH4(g) → SiH4*", "times": "2", "rev-vdW-DF2": [-1.7, 0.0, 5.2, 5.1, 5.1], "r²SCAN+rVV10": [-2.01, 0.0, 5.2, 5.1, 5.1], "optB88-vdW": [-1.55, 0.0, 5.2, 5.1, 5.1], "RPBE": [-1.1, 0.0, 5.2, 5.1, 5.1]}, {"step": "SiH4* → SiH3* + H*", "times": "2", "rev-vdW-DF2": [-0.44, 0.1, 12.1, 12.2, 12.3], "r²SCAN+rVV10": [-0.53, 0.15, 11.6, 11.8, 12.0], "optB88-vdW": [-0.3, 0.09, 12.2, 12.3, 12.4], "RPBE": [-0.38, 0.02, 13.0, 13.0, 13.0], "bonds_at_the_saddle": "Si–H 2.10 Å", "log10_prefactor": 13.1}, {"step": "SiH3* → SiH2* + H*", "times": "2", "rev-vdW-DF2": [0.37, 0.37, 9.9, 10.5, 11.0], "r²SCAN+rVV10": [0.43, 0.43, 9.4, 10.1, 10.7], "optB88-vdW": [0.39, 0.41, 9.6, 10.3, 10.8], "RPBE": [0.35, 0.37, 9.9, 10.5, 11.0], "bonds_at_the_saddle": "Si–H 2.37 Å", "log10_prefactor": 13.8}, {"step": "SiH2* → SiH* + H*", "times": "2", "rev-vdW-DF2": [0.03, 0.34, 10.3, 10.8, 11.2], "r²SCAN+rVV10": [0.02, 0.41, 9.5, 10.2, 10.7], "optB88-vdW": [0.06, 0.37, 9.9, 10.5, 10.9], "RPBE": [-0.06, 0.3, 10.6, 11.1, 11.5], "bonds_at_the_saddle": "Si–H 2.30 Å", "log10_prefactor": 13.8}, {"step": "SiH* → Si* + H*", "times": "2", "rev-vdW-DF2": [-0.02, 0.22, 11.4, 11.7, 12.0], "r²SCAN+rVV10": [0.17, 0.29, 10.7, 11.1, 11.5], "optB88-vdW": [0.01, 0.29, 10.7, 11.2, 11.5], "RPBE": [-0.05, 0.37, 9.9, 10.5, 10.9], "bonds_at_the_saddle": "Si–H 1.91 Å", "log10_prefactor": 13.7}, {"step": "2 Ni(s) + Si* → Ni2Si(s)", "times": "1/2", "reaction_energy_eV": {"rev-vdW-DF2": -1.16, "r²SCAN+rVV10": -1.23, "optB88-vdW": -1.06, "RPBE": -1.04}}, {"step": "Ni2Si(s) + Si* → 2 NiSi(s)", "times": "1/2", "reaction_energy_eV": {"rev-vdW-DF2": 0.07, "r²SCAN+rVV10": 0.05, "optB88-vdW": 0.05, "RPBE": 0.2}}, {"step": "NiSi(s) + Si* → NiSi2(s)", "reaction_energy_eV": {"rev-vdW-DF2": 0.44, "r²SCAN+rVV10": 0.28, "optB88-vdW": 0.45, "RPBE": 0.49}}, {"step": "2 H* → H2*", "times": "4", "rev-vdW-DF2": [-0.04, 0.4, 9.3, 10.1, 10.7], "r²SCAN+rVV10": [-0.05, 0.37, 9.7, 10.4, 10.9], "optB88-vdW": [-0.09, 0.4, 9.4, 10.2, 10.7], "RPBE": [-0.01, 0.47, 8.7, 9.6, 10.2], "bonds_at_the_saddle": "H–H 1.59 Å", "log10_prefactor": 13.7}, {"step": "H2* → H2(g)", "times": "4", "rev-vdW-DF2": [0.58, 0.58, 9.0, 9.9, 10.6], "r²SCAN+rVV10": [0.73, 0.73, 7.4, 8.6, 9.5], "optB88-vdW": [0.52, 0.52, 9.7, 10.5, 11.1], "RPBE": [0.37, 0.37, 11.2, 11.7, 12.1], "log10_prefactor": 15.0}]}]}, "competing_reactions": {"fastest_steps_of_each_reactant_and_ligand": {"Ni(CO)4*": [{"step": "Ni(CO)4* → Ni(CO)3* + CO*", "note": "Its lowest proposed path had no saddle. Any further barrier is the height of a pose on that path over the lowest one.", "rev-vdW-DF2": [-1.9, 0.08, 11.2, 11.3, 11.4], "r²SCAN+rVV10": [-2.14, 0.0, 12.8, 12.6, 12.5], "optB88-vdW": [-1.71, 0.21, 9.9, 10.2, 10.5], "RPBE": [-1.65, 0.41, 7.7, 8.4, 8.9], "log10_prefactor": 12.0}, {"step": "Ni(CO)4* → Ni(CO)4(g)", "rev-vdW-DF2": [2.02, 2.02, -4.0, -0.4, 2.1], "r²SCAN+rVV10": [2.21, 2.21, -6.0, -2.0, 0.7], "optB88-vdW": [2.09, 2.09, -4.6, -0.9, 1.7], "RPBE": [0.99, 0.99, 7.1, 8.7, 9.9], "log10_prefactor": 17.4}], "SiH4*": [{"step": "SiH4* → SiH3* + H*", "values": "as above"}, {"step": "SiH4* → SiH4(g)", "rev-vdW-DF2": [1.7, 1.7, -2.0, 1.0, 3.2], "r²SCAN+rVV10": [2.01, 2.01, -5.3, -1.7, 0.8], "optB88-vdW": [1.55, 1.55, -0.4, 2.4, 4.3], "RPBE": [1.1, 1.1, 4.4, 6.3, 7.6], "log10_prefactor": 16.0}], "CO*": [{"step": "CO* → CO(g)", "values": "as above"}, {"step": "CO* → C* + O*", "rev-vdW-DF2": [1.3, 2.29, -12.4, -8.3, -5.4], "r²SCAN+rVV10": [1.13, 2.31, -12.7, -8.5, -5.5], "optB88-vdW": [1.38, 2.23, -11.8, -7.8, -4.9], "RPBE": [1.65, 2.73, -17.1, -12.2, -8.7], "bonds_at_the_saddle": "C–O 1.96 Å", "log10_prefactor": 11.9}]}, "the_precursor_alone": {"about": "One dose and purge of the precursor on the clean face at 400 °C, in rev-vdW-DF2's simulation.", "gases_given_off_less_taken_up_per_nm2": {"CO(g)": 620000, "Ni(CO)4(g)": -160000}, "left_on_each_nm2": {"Ni*": 3.9}, "one_of_its_routes": "Ni(CO)4(g) → Ni(s) + 4 CO(g)", "steps": [{"step": "Ni(CO)4(g) → Ni(CO)4*", "values": "as above"}, {"step": "Ni(CO)4* → Ni(CO)3* + CO*, with no saddle by assumption", "values": "as above"}, {"step": "Ni(CO)3* → Ni(CO)2* + CO*", "values": "as above"}, {"step": "Ni(CO)2* → Ni(CO)* + CO*", "values": "as above"}, {"step": "Ni(CO)* → Ni* + CO*", "values": "as above"}, {"step": "CO* → CO(g)", "times": "4", "values": "as above"}, {"step": "Ni* → Ni(s)", "values": "as above"}]}, "by_thermodynamics": {"about": "Each reactant's most favourable overall reaction by itself or with the film, whatever its rate, among the calculated solids and this network's gases, by rev-vdW-DF2's free energy at 300 °C.", "Ni(CO)4": {"reaction": "74/7 Ni2Si(s) + Ni(CO)4(g) → 5/7 Ni31Si12(s) + 2 SiO2(s) + 4 C(s)", "electronic energy, and free energy at 200, 300 and 400 °C with each gas at 1 bar, in eV": {"rev-vdW-DF2": [-9.59, -7.83, -7.49, -7.15], "r²SCAN+rVV10": [-10.55, -8.79, -8.45, -8.11], "optB88-vdW": [-10.3, -8.54, -8.2, -7.86], "RPBE": [-7.11, -5.35, -5.01, -4.67]}, "agreement": "The functionals agree on the sign at 300 °C, where they differ by up to 3.44 eV, or 47% of its mean size."}, "SiH4": {"reaction": "Ni2Si(s) + SiH4(g) → 2 NiSi(s) + 2 H2(g)", "electronic energy, and free energy at 200, 300 and 400 °C with each gas at 1 bar, in eV": {"rev-vdW-DF2": [-0.6, -1.09, -1.18, -1.27], "r²SCAN+rVV10": [-0.51, -1.0, -1.09, -1.19], "optB88-vdW": [-0.48, -0.97, -1.06, -1.16], "RPBE": [-0.32, -0.81, -0.9, -0.99]}, "agreement": "The functionals agree on the sign at 300 °C, where they differ by up to 0.28 eV, or 26% of its mean size."}}, "decomposition_in_the_gas": {"method": "Single points in Gaussian bases in our DFT code, on PBE0-D3(BJ) structures, for the single steps that a search with the learned potential OrbMol-v2 found likeliest. Saddles have transition-state theory's rates, and bonds that break without one a ceiling, from rejoining at every collision. The rates are for 10 Pa of the vapour in 100 Pa of N2, and are forward ones alone, so less is lost where the products rejoin. Surfaces, chains and routes of several steps aren't counted, and can be far faster. Against 5 measured rates of silanes' and aluminium alkyls' eliminations at high pressure, the rates were off by a mean factor of 18.1 in ωB97M-V, 19.8 in PBE0-D3(BJ) and 86.0 in r²SCAN-D4. As free-energy barriers, in ωB97M-V, 8 differences between them of over 0.2 eV (0.68 on average) were 29% off, and 100% had the right sign. So ωB97M-V missed our pass mark (tenfold, with differences under 50% off and 85% right in sign). No transition metal's rate was checked, nor the slowing at low pressure. These rates aren't in the simulation.", "Ni(CO)4": {"fastest_at_400_°C": "Ni(CO)4 → Ni(CO)3 + CO", "doubts": ["Some of these results are doubtful; see the notes after them."], "log10 of a ceiling on the calculated channels' forward rate per second at 200, 300 and 400 °C": {"ωB97M-V": [4.4, 5.4, 6.0], "PBE0-D3(BJ)": [3.4, 4.7, 5.5], "r²SCAN-D4": [1.8, 3.6, 4.7], "ωB97M(2)": [0.3, 2.5, 3.9], "CCSD(T)": [2.6, 4.2, 5.1]}, "notes_on_the_results": {"doubts": ["ωB97M-V's energy of Ni(CO)4 → Ni(CO)3 + CO is 29 kJ/mol below CCSD(T)'s 131 (both electronic), so the main value is unsure."]}}, "SiH4": {"fastest_at_400_°C": "SiH4 → SiH2 + H2", "doubts": ["This molecule is one of the check's. At 837 °C and high pressure, ωB97M-V's rate for single molecules is 7.4 times too slow."], "log10 of the calculated channels' forward rate per second at 200, 300 and 400 °C": {"ωB97M-V": [-13.9, -9.4, -6.3], "PBE0-D3(BJ)": [-14.8, -10.2, -6.9], "r²SCAN-D4": [-15.2, -10.5, -7.2], "ωB97M(2)": [-14.9, -10.2, -7.0], "CCSD(T)": [-14.4, -9.8, -6.7]}}}}, "simulated_growth": {"about": "Simulated every 25 °C. Growth is the metal's atoms a nm² in the last cycle, and counts from 0.15. It's unlimited, as in chemical vapour deposition, if it's over 30 or if a dose of the precursor by itself still deposits over a quarter as much after 200 to 1,900 s of it, on the shared steps, which lack any traps or routes that this cycle's add. That deposit may then still be changing, by tenfold or more. What one reactant deposits otherwise is named at about that share, and etching is a net loss of the metal. Such rates assume an endless supply of gas. Self-limited growth needn't be saturated, since the cycle may clear the residues that stop a reactant by itself. A window is where growth is self-limited, the metal's share of the deposit is within 9 at.% of the film's, the precursor doesn't go on depositing with its residues, and no foreign solid is named. One is named only if it's favoured at the end of every dose (in unlimited growth, of the precursor's), among the elements and the incomplete set of compounds, nearly all binary, that were calculated. The face also has to hold over one atom a nm² of each of its foreign elements, even if only in whole ligands, so a solid may be favoured within a window too. Of several, the one that gains most for each of its atoms is named, though another may be more stable. All four functionals put every checked deposition from a halide, a carbonyl or RuO4 too far uphill, by about half of its enthalpy's mean size, so a lack of growth, or etching, may be false even where they agree.", "doubt": "Any metal from the precursor by itself grows at this compound face's rates, though it would soon cover the face, so such growth may be false. The precursor's carbon has no sink in the model's main runs, so any that stays shuts the face, and limits the growth by assumption. A lack of deposition by the precursor alone, or a window's upper end, is therefore no sign that it's stable. In the other limit, if its carbon can also become graphite with no barrier, which may be too easy, the precursor alone first goes on depositing at 50 °C in rev-vdW-DF2. Only bare C atoms and chains become graphite, so any other fragments can jam the face, and delay that by over 100 K. Near or below the simulated amounts of Si*, DFT's layers rebuild the face or react, so their saturation is unsure, and a real face may go on reacting.", "rev-vdW-DF2": {"outcomes": {"50 to 75 °C": "unlimited growth, off the film's composition", "100 °C": "unlimited growth, off the film's composition, with solid SiO2 favoured", "125 to 650 °C": "unlimited growth, off the film's composition, with solid C favoured"}, "°C": [100, 150, 200, 250, 300, 350, 400], "Ni in a cycle": [1700, 10000, 51000, 150000, 170000, 160000, 160000], "Si in a cycle": [3400, 20000, 100000, 300000, 340000, 320000, 310000], "Ni from the precursor alone, with no sink for its carbon": [1600, 10000, 51000, 150000, 170000, 160000, 160000], "Ni from the precursor alone, if its residues can form solids, and its carbon graphite, with no barrier": [1600, 10000, 51000, 150000, 170000, 160000, 160000], "C left in broken ligands by its first dose": [0, 0, 0, 0, 0, 0, 0]}, "r²SCAN+rVV10": {"outcomes": {"50 to 75 °C": "unlimited growth, off the film's composition", "100 °C": "unlimited growth, off the film's composition, with solid SiO2 favoured", "125 to 650 °C": "unlimited growth, off the film's composition, with solid C favoured"}, "°C": [100, 150, 200, 250, 300, 350, 400], "Ni in a cycle": [690, 4700, 22000, 91000, 160000, 160000, 160000], "Si in a cycle": [1400, 9300, 45000, 180000, 320000, 320000, 310000], "Ni from the precursor alone, with no sink for its carbon": [680, 4600, 22000, 91000, 160000, 160000, 160000], "Ni from the precursor alone, if its residues can form solids, and its carbon graphite, with no barrier": [680, 4600, 22000, 91000, 160000, 160000, 160000], "C left in broken ligands by its first dose": [0, 0, 0, 0, 0, 0, 0]}, "optB88-vdW": {"outcomes": {"50 °C": "unlimited growth, off the film's composition", "75 °C": "unlimited growth, off the film's composition, with solid SiO2 favoured", "100 to 625 °C": "unlimited growth, off the film's composition, with solid C favoured", "650 °C": "unlimited growth, off the film's composition"}, "°C": [100, 150, 200, 250, 300, 350, 400], "Ni in a cycle": [5700, 35000, 130000, 170000, 170000, 160000, 160000], "Si in a cycle": [12000, 70000, 270000, 350000, 340000, 320000, 310000], "Ni from the precursor alone, with no sink for its carbon": [5700, 35000, 130000, 170000, 170000, 160000, 160000], "Ni from the precursor alone, if its residues can form solids, and its carbon graphite, with no barrier": [5700, 35000, 130000, 170000, 170000, 160000, 160000], "C left in broken ligands by its first dose": [0, 0, 0, 0, 0, 0, 0]}, "RPBE": {"outcomes": {"50 to 150 °C": "unlimited growth, off the film's composition; a dose converts or removes nearly all of the main solid within reach, so the amounts may depend on that assumed depth", "175 to 200 °C": "unlimited growth, off the film's composition, with solid C favoured", "225 to 275 °C": "unlimited growth, off the film's composition", "300 to 500 °C": "unlimited growth, off the film's composition, with solid C favoured", "525 to 650 °C": "unlimited growth, off the film's composition"}, "°C": [100, 150, 200, 250, 300, 350, 400], "Ni in a cycle": [130, 400, 1700, 7500, 28000, 84000, 140000], "Si in a cycle": [260, 790, 3500, 15000, 44000, 98000, 150000], "Ni from the precursor alone, with no sink for its carbon": [59, 320, 1700, 7500, 28000, 84000, 140000], "Ni from the precursor alone, if its residues can form solids, and its carbon graphite, with no barrier": [59, 320, 1700, 7500, 28000, 84000, 140000], "C left in broken ligands by its first dose": [0, 0, 0, 0, 0, 0, 0]}, "rev-vdW-DF2, if every adsorbate crowds every other": {"50 to 150 °C": "unlimited growth, off the film's composition", "175 to 575 °C": "unlimited growth, off the film's composition, with solid C favoured", "600 to 650 °C": "unlimited growth, off the film's composition"}}, "one_simulated_cycle": {"about": "Cycle 3 of rev-vdW-DF2's simulation at 50 °C, on each nm². Only the largest amounts are given.", "doses": [{"dose": "Ni(CO)4", "gases_given_off_less_taken_up": {"CO(g)": 740, "Ni(CO)4(g)": -180}, "left_after_its_purge": {"Ni(CO)3*": 2.8, "Ni*": 2.0, "CO*": 0.75, "Ni(CO)*": 0.19}, "change_in_solids": {"Ni(s)": 110, "Ni3Si(s)": 25, "NiSi2(s)": -5.0, "Ni31Si12(s)": 0.043}}, {"dose": "SiH4", "gases_given_off_less_taken_up": {"H2(g)": 740, "SiH4(g)": -370, "CO(g)": 1.7}, "left_after_its_purge": {"Si*": 15, "CO*": 7.7}, "change_in_solids": {"NiSi2(s)": 190, "Ni(s)": -110, "Ni3Si(s)": -25, "Ni31Si12(s)": -0.043}}]}, "simulated_window_up_to_400_°C": {"rev-vdW-DF2": "none", "r²SCAN+rVV10": "none", "optB88-vdW": "none", "RPBE": "none", "agreement": "No functional has one.", "rev-vdW-DF2, if every adsorbate crowds every other": "none"}}